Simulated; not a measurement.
{"formula": "NaNb3O8", "space_group": "Pmmn", "property": "dielectric response", "method": {"name": "r²SCAN perturbation theory, at 0 K", "program": "dft", "known_error": "In our tests against measurements, in r²SCAN, electronic permittivities under 5, in transition metals' compounds, were typically 10% off (4 crystals), and static ones under 20 were 4% off (85, mostly measured at room temperature)."}, "notes": ["The indices and the reflectance, at normal incidence, hold well below the gap and above the vibrations, and the polarisability is by Clausius and Mossotti's relation. A single permittivity is a mean over directions, and the single index and the reflectance follow from the mean electronic permittivity. The principal indices are listed lowest first, and the birefringence is their spread.", "Tensors have x along a and y in the plane of a and b, and a Born tensor is that of the atom at its site's listed position, with a row for each direction of the field. An element's sites are numbered in the structure's order.", "The listed frequencies are harmonic, at Γ and transverse, with each degenerate set given once. Stability away from Γ wasn't calculated.", "The remaining notes are on the crystal's structure and ground state.", "A real form can lie above another if it is made at high pressure or temperature. DFT can also misrank two forms, as r²SCAN puts rutile above anatase, and hcp Co above bcc.", "In a wide-gap oxide of Ti, V, Nb, Ta, Mo or W, the gap in r²SCAN is typically 0 to 15% below the measured edge of absorption, by our tests."], "caution": "Some of these results are doubtful; see the notes after them.", "values": {"static_permittivity": 16.5, "electronic_permittivity": 3.96, "ionic_permittivity": 12.6, "refractive_index": 1.99, "principal_refractive_indices": [1.82, 2.066, 2.071], "birefringence": 0.251, "reflectance_below_the_gap": 0.109, "electronic_polarisability_Å3_per_formula_unit": 20.2, "static_permittivity_tensor": [[20.7, 0, 0], [0, 21.8, 0], [0, 0, 7.04]], "electronic_permittivity_tensor": [[4.27, 0, 0], [0, 4.29, 0], [0, 0, 3.31]], "born_charges_e": [{"site": "Na", "mean": 1.33, "tensor": [[1.07, 0, 0], [0, 1.33, 0], [0, 0, 1.6]]}, {"site": "Nb1", "mean": 5.67, "tensor": [[6.37, 0, 0], [0, 6.58, 0], [0, 0, 4.05]]}, {"site": "Nb2", "mean": 5.76, "tensor": [[6.6, 0, 0], [0, 6.44, 1.48], [0, 0.04, 4.23]]}, {"site": "O1", "mean": -2.66, "tensor": [[-5.03, 0, 0], [0, -1.48, 0], [0, 0, -1.47]]}, {"site": "O2", "mean": -2.48, "tensor": [[-1.27, 0, 0], [0, -4.63, 0], [0, 0, -1.53]]}, {"site": "O3", "mean": -1.67, "tensor": [[-0.88, 0, 0], [0, -2.03, -1.01], [0, -0.96, -2.11]]}, {"site": "O4", "mean": -2.71, "tensor": [[-5.18, 0, 0], [0, -1.56, -0.23], [0, -0.33, -1.4]]}, {"site": "O5", "mean": -2.3, "tensor": [[-1.11, 0, 0], [0, -3.74, 2.88], [0, 1.5, -2.04]]}], "infrared_active_frequencies_cm-1": [77, 103, 127, 144, 162, 190, 211, 213, 219, 231, 244, 248, 281, 289, 289, 302, 322, 375, 422, 453, 488, 515, 567, 596, 643, 797, 895, 898, 992], "permittivity_that_each_adds": [0.2, 0.67, 1.02, 0.22, 0.25, 0.58, 0.39, 0.01, 2.71, 0.09, 2.36, 0.08, 0.0, 0.06, 0.13, 0.34, 0.0, 0.03, 0.02, 0.14, 0.18, 1.77, 0.03, 0.97, 0.0, 0.02, 0.17, 0.1, 0.01], "other_optical_frequencies_cm-1": [63, 71, 92, 93, 94, 116, 130, 140, 148, 155, 158, 191, 209, 209, 217, 241, 246, 247, 251, 254, 259, 264, 281, 297, 318, 328, 349, 423, 456, 481, 509, 559, 567, 569, 615, 647, 848, 891, 916, 951], "highest_polar_longitudinal_frequency_cm-1": 1003}, "structure": {"origin_choice": 2, "cell": {"a": 3.78, "b": 8.802, "c": 10.251}, "sites": [["Na", "2a", 0.25, 0.25, 0.0693], ["Nb", "2b", 0.25, 0.75, 0.4813], ["Nb", "4e", 0.25, 0.0564, 0.7501], ["O", "2a", 0.25, 0.25, 0.577], ["O", "2a", 0.25, 0.25, 0.8441], ["O", "4e", 0.25, 0.578, 0.8758], ["O", "4e", 0.25, 0.5895, 0.3038], ["O", "4e", 0.25, 0.5924, 0.5943]], "relaxed_in": "r²SCAN", "starting_structure": "a calculated one from the Materials Project"}, "ground_state": {"method": "r²SCAN", "program": "dft", "energy_above_hull_meV_per_atom": 23, "magnetic_order": "none"}, "notes_on_the_results": {"notes": ["The k-mesh may be coarse for the vibrations. It wasn't refined further, since a small error in their forces would change the static permittivity by under 4%.", "Of the 12.6 that the ions add to the mean permittivity, 2.71 comes from the vibration at 219 cm⁻¹ (kinetic energy 57% Nb and 41% O), 2.36 from that at 244 cm⁻¹ (78% O and 20% Nb) and 1.77 from that at 515 cm⁻¹ (93% O). The lowest vibration that adds 0.1 or more is at 77 cm⁻¹ (74% O and 25% Nb), and adds 0.20. The polar vibrations' mean frequency, weighted by what each adds and taken over inverse squares, is 197 cm⁻¹.", "The lowest optical vibration's kinetic energy is 65% Nb, 19% O and 15% Na, and the highest one's 90% O and 10% Nb.", "The structure's symmetry forbids piezoelectricity.", "The remaining notes are on the crystal's structure and ground state.", "The crystal lies 23 meV per atom above another structure of this formula, one built by analogy with a form of LiNb₃O₈, in space group P2_1/c."]}, "run_times": {"this_property": ["r²SCAN DFPT Γ-point phonons, permittivity and Born charges with their ground state (24 atoms, 36 k-points, further k-points of its own for the field's response): 6 s on one H100 GPU."]}}